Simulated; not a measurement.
{"formula": "FeCrO2F2", "space_group": "Pmm2", "property": "band gap", "method": {"name": "HSE06, without phonons or spin–orbit coupling", "program": "dft", "known_error": "In our tests on 44 magnetic insulators of 3d metals, HSE06 missed the measured gap, mostly an edge of absorption, by 0.7 eV on average, and was usually too wide."}, "notes": ["Whether the gap is direct is judged in the zone of the magnetic cell, which is twice as large as the crystal's primitive cell and folds its bands.", "Excitations within a partly filled d shell can absorb light far below this gap.", "The remaining notes are on the crystal's structure and ground state.", "r²SCAN+U+rVV10 can choose the wrong magnetic order, or give one to a crystal that really has none."], "values": {"band_gap_eV": 3.29, "gap_type": "direct", "least_direct_gap_eV": 3.29, "sizes_of_the_largest_moments_within_atomic_spheres_μB": {"Fe": 4.02, "Cr": 2.45, "O": 0.21, "F": 0.15}}, "structure": {"cell": {"a": 3.029, "b": 3.865, "c": 5.572}, "sites": [["Fe", "1a", 0, 0, 0], ["Cr", "1d", 0.5, 0.5, 0.3198], ["O", "1b", 0, 0.5, 0.0843], ["O", "1c", 0.5, 0, 0.2503], ["F", "1b", 0, 0.5, 0.5402], ["F", "1c", 0.5, 0, 0.7777]], "relaxed_in": "r²SCAN+U+rVV10 (U = 2.5 eV on Fe and 1 eV on Cr)", "starting_structure": "a calculated one from the Open Quantum Materials Database"}, "ground_state": {"method": "r²SCAN+U+rVV10", "program": "dft", "energy_above_hull_meV_per_atom": 64, "band_gap_eV": 2.0, "magnetic_order": "antiferromagnetic"}, "run_times": {"this_property": ["HSE06 single point with band energies (12 atoms, 63 k-points, bands at 9 k-points, spin-polarised): 34 s on 16 vCPUs (AMD EPYC)."]}}